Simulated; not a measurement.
{"material": "amorphous SiO₂/largely crystalline HfO₂ with an oxide layer of 75% Hg and 25% Ta", "family": "dipole layers between amorphous silica and largely crystalline hafnia", "design": {"dopant": "Hg", "codopant": "Ta", "share": 25}, "added_cations_1e14_per_cm2": {"Hg": 5.44, "Ta": 1.81}, "method": "Learned potentials made this structure. NEP89 quenched the two films, and PET-MAD relaxed them, and then, with every mass set to 25 u, melted the middle of the stack at 5000 K, held it at 3200 K for 4.5 ps, cooled it to 1400 K in 9 ps and then to 100 K, and relaxed it. r²SCAN at 500 eV (PAW, Γ point, dipole correction) then relaxed it for up to 12 steps, towards 0.12 eV/Å. Atoms tagged 0 stayed where the potentials put them, and those tagged 2 moved as one body. The undoped stacks' and crystalline oxides' values were calculated beforehand in the DFT code, with the same PAW files. A threshold shift is the vacuum step of a blank, which is the same stack with a layer of HfO₂, less this stack's.", "check_against_measurements": "This method missed its check: for six elements, differences between mean shifts were 0.32 V off, where 0.25 was allowed and predicting no change gives 0.44. That supports a large change's direction, and not its size. The other quantities are unchecked. No measured shift was compared for Hg.", "limits": "There is no silicon channel, gate metal or fixed charge, and the layer was put at the interface by hand. The potentials have no explicit long-range electrostatics. PET-MAD's energies favour large dipoles more than r²SCAN's do, so it probably exaggerates differences between layers. The slab's free faces can set its gap. The melt's height is fixed by an assumed volume for each oxide, which the added thickness mostly repeats.", "note": "This is one small glass. Its step scatters from glass to glass by 0.6 to 1.2 V, depending on the layer, so only the mean of many is a prediction. A state's shares are as the DFT code divides it among the atoms, and another division would give other shares.", "zero_of_the_shifts": "The blank only adds HfO₂ to HfO₂, which should shift nothing, yet its vacuum step lies 0.26 ± 0.05 V from that of the stack with no layer, for an unknown cause. So the zero of these shifts is unsure by about that much, and those from the blank were mostly more negative than the measured ones.", "r2SCAN": {"vacuum_step_hafnia_less_silica_eV": -0.81, "slab_gap_eV": 2.229, "highest_filled_state_shares": {"O": 0.95, "Si": 0.0, "Hf": 0.04, "Hg": 0.0, "Ta": 0.01}, "lowest_empty_state_shares": {"O": 0.5, "Si": 0.01, "Hf": 0.02, "Hg": 0.46, "Ta": 0.01}, "threshold_shift_V": -1.02, "largest_force_left_eV_per_angstrom": 0.07, "dopants": {"Hg": {"effective_coordination_number": 2.23, "oxygen_bond_angstrom": 2.049, "share_of_its_oxygens_on_Si": 0.44, "share_of_its_oxygens_on_Hf": 0.33}, "Ta": {"effective_coordination_number": 4.74, "oxygen_bond_angstrom": 1.92, "share_of_its_oxygens_on_Si": 0.2, "share_of_its_oxygens_on_Hf": 0.6}}, "Si_O_Si_bridges": 44, "oxygens_on_one_Si": 8, "O_O_bonds": 0}, "structure_from_the_learned_potentials": {"cell_angstrom": [10.5, 10.5, 29.0], "elements": "O O Si O O Si O O O O Si Si O Si O O Si Si Si O Si O O O Si Si O O O O Si Si O O O O Si O O O O O Si O Si Si O Si O O O O Si O O O O O O O O Si O Si Si Si O O Si O O O O O Hf O O O O O O Hf Hf Hf Hf O Hf Hf O O O O O O O Hf O Hf O O O O O O Hf O Hf Hf O O Hf O Hf O O O O O Hf Hf Hf O O Hf O O O Hf O O O Hf Hf O O Hf O O O O Hf Hf O O O O O Hg O O O Hg O O Hg O O Hg Hg Ta Ta O Hg", "tags": "1001110011011110011100101001010001101000000101000011000101100111111101012112212121111221111122222121122112221122212211111111222211122122121122221111111111111111111", "positions_angstrom": [[9.204, 3.969, 11.933], [4.109, 6.675, 7.306], [1.584, 4.051, 7.829], [8.828, 9.264, 12.706], [9.475, 5.982, 16.184], [0.125, 3.162, 12.117], [2.352, 7.379, 5.553], [8.678, 5.124, 7.446], [3.759, 2.203, 9.791], [9.004, 2.771, 9.372], [1.629, 8.667, 6.274], [8.764, 5.547, 11.943], [7.658, 5.704, 10.759], [1.139, 9.519, 9.147], [6.694, 10.46, 12.102], [1.655, 8.47, 7.9], [7.398, 9.168, 8.362], [0.868, 7.392, 11.397], [8.096, 10.031, 11.428], [3.514, 4.156, 11.434], [3.836, 0.393, 6.131], [2.869, 3.189, 7.361], [2.042, 6.425, 10.775], [0.127, 3.354, 7.665], [2.146, 4.814, 10.888], [7.943, 5.652, 6.082], [7.91, 9.407, 5.262], [0.05, 0.3, 8.978], [6.96, 10.434, 7.442], [0.547, 8.566, 10.307], [5.672, 6.67, 7.726], [6.789, 10.482, 5.822], [5.194, 10.15, 5.581], [2.471, 10.282, 9.665], [4.186, 9.758, 12.616], [5.534, 3.272, 6.488], [8.628, 9.323, 14.365], [0.074, 8.82, 5.786], [6.182, 8.06, 8.422], [6.534, 6.389, 6.395], [7.602, 4.289, 5.21], [2.514, 9.981, 5.879], [3.943, 3.288, 6.132], [4.99, 0.011, 10.176], [9.007, 8.393, 5.988], [5.151, 0.27, 11.795], [3.984, 0.674, 7.737], [2.973, 6.073, 6.3], [8.116, 2.613, 7.113], [3.692, 1.853, 5.377], [0.545, 2.197, 10.866], [1.754, 4.289, 9.422], [9.042, 3.619, 7.961], [3.614, 4.779, 5.478], [7.008, 1.477, 5.177], [5.066, 6.219, 11.071], [8.846, 6.849, 5.435], [1.176, 4.379, 12.108], [9.984, 6.567, 11.614], [8.65, 8.45, 7.586], [5.913, 5.393, 8.694], [3.773, 0.662, 9.311], [8.949, 0.828, 11.057], [9.902, 1.504, 9.944], [4.505, 2.984, 10.998], [6.143, 5.313, 10.321], [8.168, 5.834, 13.42], [5.902, 3.724, 10.65], [7.038, 2.917, 5.947], [7.808, 9.356, 9.946], [1.665, 5.462, 7.051], [4.806, 1.836, 12.135], [0.454, 6.016, 23.817], [1.469, 6.029, 19.887], [5.213, 2.298, 18.629], [8.094, 7.757, 21.808], [5.374, 0.762, 22.003], [1.237, 7.831, 17.91], [8.139, 2.505, 23.762], [8.942, 9.506, 20.222], [0.449, 2.516, 23.822], [8.197, 0.784, 19.556], [2.525, 7.821, 19.665], [2.806, 4.396, 19.604], [5.347, 6.223, 18.305], [0.447, 9.518, 23.823], [6.847, 4.256, 23.389], [8.082, 7.706, 19.676], [1.983, 9.879, 16.152], [8.52, 10.014, 17.752], [5.677, 9.778, 16.482], [7.93, 0.242, 14.778], [8.095, 4.254, 21.804], [8.139, 9.502, 23.768], [5.374, 4.261, 22.0], [1.596, 7.767, 23.394], [0.124, 0.764, 22.006], [7.176, 0.509, 16.591], [2.844, 7.773, 21.807], [6.828, 2.765, 19.686], [5.928, 2.091, 16.773], [8.094, 0.753, 21.81], [5.374, 7.764, 22.001], [1.522, 2.698, 19.302], [2.333, 0.708, 19.722], [0.122, 7.766, 22.007], [4.259, 2.512, 22.289], [6.845, 7.757, 23.392], [8.636, 1.902, 17.758], [3.89, 2.545, 20.198], [1.594, 0.766, 23.397], [8.144, 6.001, 23.763], [9.51, 2.511, 22.291], [9.384, 2.401, 20.177], [5.698, 2.51, 23.817], [2.89, 9.518, 23.767], [7.481, 4.092, 15.3], [0.611, 2.67, 16.365], [8.216, 4.194, 19.746], [0.131, 6.121, 18.293], [4.918, 9.473, 18.264], [6.317, 0.435, 18.893], [6.959, 5.711, 19.37], [10.446, 9.319, 17.33], [2.845, 4.264, 21.803], [2.895, 6.016, 23.758], [2.892, 2.519, 23.765], [9.512, 6.01, 22.29], [1.456, 9.461, 19.988], [3.709, 0.773, 18.223], [4.069, 6.048, 20.107], [9.508, 9.513, 22.294], [6.843, 0.756, 23.394], [9.3, 7.674, 18.122], [5.701, 6.01, 23.814], [4.262, 6.013, 22.285], [9.336, 6.054, 20.153], [0.124, 4.261, 22.006], [4.482, 4.253, 18.249], [3.971, 9.496, 20.149], [1.599, 4.264, 23.392], [4.257, 9.514, 22.292], [5.697, 9.509, 23.82], [2.845, 0.77, 21.81], [6.375, 6.152, 16.534], [0.539, 0.572, 18.284], [3.55, 2.937, 14.739], [1.779, 8.934, 14.375], [9.955, 9.236, 15.341], [6.298, 8.089, 18.901], [0.095, 2.314, 13.493], [4.56, 7.934, 11.851], [1.877, 5.027, 17.73], [3.901, 7.704, 18.063], [2.833, 1.123, 15.545], [9.69, 4.277, 18.331], [7.763, 8.027, 14.854], [9.044, 3.026, 14.552], [5.563, 3.47, 14.929], [10.472, 2.458, 18.026], [7.893, 6.167, 15.335], [1.615, 7.932, 12.699], [2.604, 4.15, 16.101]]}, "structure_after_r2SCAN": {"cell_angstrom": [10.5, 10.5, 29.0], "elements": "O O Si O O Si O O O O Si Si O Si O O Si Si Si O Si O O O Si Si O O O O Si Si O O O O Si O O O O O Si O Si Si O Si O O O O Si O O O O O O O O Si O Si Si Si O O Si O O O O O Hf O O O O O O Hf Hf Hf Hf O Hf Hf O O O O O O O Hf O Hf O O O O O O Hf O Hf Hf O O Hf O Hf O O O O O Hf Hf Hf O O Hf O O O Hf O O O Hf Hf O O Hf O O O O Hf Hf O O O O O Hg O O O Hg O O Hg O O Hg Hg Ta Ta O Hg", "tags": "1001110011011110011100101001010001101000000101000011000101100111111101012112212121111221111122222121122112221122212211111111222211122122121122221111111111111111111", "positions_angstrom": [[9.269, 4.024, 11.825], [4.109, 6.675, 7.306], [1.584, 4.051, 7.829], [8.801, 9.237, 12.588], [9.067, 6.07, 15.867], [0.134, 3.149, 12.052], [2.352, 7.379, 5.553], [8.678, 5.124, 7.446], [3.826, 2.246, 9.746], [9.001, 2.768, 9.359], [1.629, 8.667, 6.274], [8.82, 5.587, 11.738], [7.823, 5.651, 10.459], [1.156, 9.539, 9.141], [6.671, 10.454, 12.026], [1.655, 8.47, 7.9], [7.398, 9.168, 8.362], [0.964, 7.369, 11.381], [8.078, 10.045, 11.367], [3.618, 4.205, 11.37], [3.836, 0.393, 6.131], [2.869, 3.189, 7.361], [2.15, 6.412, 10.768], [0.127, 3.354, 7.665], [2.204, 4.798, 10.874], [7.943, 5.652, 6.082], [7.91, 9.407, 5.262], [0.014, 0.265, 8.952], [6.96, 10.434, 7.442], [0.684, 8.6, 10.356], [5.672, 6.67, 7.726], [6.789, 10.482, 5.822], [5.194, 10.15, 5.581], [2.441, 10.377, 9.64], [4.17, 9.736, 12.552], [5.534, 3.272, 6.488], [8.421, 9.365, 14.203], [0.074, 8.82, 5.786], [6.182, 8.06, 8.422], [6.534, 6.389, 6.395], [7.602, 4.289, 5.21], [2.514, 9.981, 5.879], [3.943, 3.288, 6.132], [4.973, 0.011, 10.139], [9.007, 8.393, 5.988], [5.132, 0.261, 11.754], [3.984, 0.674, 7.737], [2.973, 6.073, 6.3], [8.116, 2.613, 7.113], [3.692, 1.853, 5.377], [0.559, 2.176, 10.806], [1.762, 4.283, 9.42], [9.042, 3.619, 7.961], [3.614, 4.779, 5.478], [7.008, 1.477, 5.177], [5.351, 6.187, 11.249], [8.846, 6.849, 5.435], [1.262, 4.305, 12.094], [10.077, 6.548, 11.453], [8.65, 8.45, 7.586], [5.913, 5.393, 8.694], [3.773, 0.698, 9.297], [8.918, 0.853, 11.017], [9.894, 1.492, 9.91], [4.582, 2.999, 10.956], [6.254, 5.289, 10.288], [8.057, 5.987, 13.095], [6.004, 3.702, 10.638], [7.038, 2.917, 5.947], [7.816, 9.35, 9.914], [1.665, 5.462, 7.051], [4.81, 1.837, 12.1], [-0.097, 6.195, 23.356], [0.973, 6.178, 19.464], [4.72, 2.488, 18.14], [7.543, 7.936, 21.347], [4.823, 0.941, 21.542], [0.827, 7.853, 17.391], [7.587, 2.684, 23.302], [8.445, 9.678, 19.784], [-0.102, 2.695, 23.361], [7.694, 0.964, 19.11], [2.066, 7.929, 19.156], [2.313, 4.557, 19.147], [4.867, 6.392, 17.816], [-0.104, 9.698, 23.363], [6.295, 4.436, 22.929], [7.559, 7.879, 19.239], [1.642, 10.129, 15.955], [8.071, 10.186, 17.378], [5.219, 9.94, 16.017], [7.723, 0.312, 14.501], [7.543, 4.434, 21.344], [7.587, 9.681, 23.308], [4.822, 4.441, 21.539], [1.045, 7.946, 22.934], [-0.428, 0.943, 21.545], [6.745, 0.651, 16.19], [2.293, 7.952, 21.347], [6.32, 2.936, 19.213], [5.48, 2.252, 16.299], [7.543, 0.933, 21.349], [4.822, 7.944, 21.541], [1.02, 2.906, 18.911], [1.832, 0.89, 19.243], [-0.43, 7.946, 21.547], [3.707, 2.691, 21.828], [6.294, 7.936, 22.932], [8.147, 2.084, 17.297], [3.4, 2.726, 19.731], [1.043, 0.946, 22.937], [7.592, 6.18, 23.302], [8.958, 2.69, 21.831], [8.86, 2.594, 19.727], [5.146, 2.689, 23.356], [2.338, 9.697, 23.307], [7.087, 4.19, 14.773], [0.157, 2.898, 15.986], [7.677, 4.381, 19.309], [-0.365, 6.266, 17.87], [4.414, 9.663, 17.775], [5.823, 0.606, 18.409], [6.448, 5.909, 18.916], [10.087, 9.48, 17.197], [2.294, 4.444, 21.343], [2.344, 6.196, 23.297], [2.341, 2.699, 23.305], [8.96, 6.19, 21.83], [0.904, 9.574, 19.239], [3.222, 0.993, 17.771], [3.57, 6.239, 19.627], [8.956, 9.693, 21.834], [6.292, 0.936, 22.934], [8.867, 7.857, 17.766], [5.15, 6.189, 23.353], [3.71, 6.192, 21.825], [8.806, 6.223, 19.722], [-0.428, 4.44, 21.545], [3.99, 4.43, 17.77], [3.401, 9.679, 19.664], [1.048, 4.443, 22.932], [3.706, 9.693, 21.832], [5.145, 9.689, 23.36], [2.293, 0.95, 21.35], [5.932, 6.225, 16.077], [0.026, 0.853, 17.953], [3.086, 3.13, 14.287], [1.57, 8.948, 14.338], [9.698, 9.262, 15.196], [5.79, 8.274, 18.427], [-0.083, 2.281, 13.386], [4.707, 7.921, 11.876], [1.388, 5.16, 17.295], [3.434, 7.867, 17.554], [2.347, 1.36, 15.152], [9.152, 4.461, 17.92], [7.421, 8.126, 14.57], [8.725, 3.046, 14.266], [5.128, 3.603, 14.474], [9.965, 2.69, 17.626], [7.528, 6.241, 14.961], [1.613, 7.753, 12.786], [2.132, 4.351, 15.634]]}, "run_times": ["melt and quench of 2 cells with the learned potential PET-MAD, 64 runs (163 atoms): 2,090 to 4,747 s each on 4 vCPUs (AMD EPYC, Intel Xeon).", "r²SCAN relaxation, 121 runs (163 atoms): 178 to 1,068 s each on 16 vCPUs (AMD EPYC, Intel Xeon).", "HSE06 single point, 3 runs (163 atoms): 569 to 988 s each on 16 vCPUs (AMD EPYC, Intel Xeon)."]}